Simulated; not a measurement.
{"formula": "BaAuTe2", "space_group": "I-42d", "property": "Mössbauer parameters", "of": {"nucleus": "197Au"}, "method": {"name": "r²SCAN+rVV10", "program": "dft", "known_error": "Those of linear gold(I) were 11 to 38% too small, and those of square-planar gold(III) up to 1.9 mm/s off, most of all where the measured one is near zero."}, "notes": ["Spin–orbit coupling is left out, which can move the gradients at and beside Au and Te. In our tests it moved some heavy elements' by next to nothing, and Bi's in Bi₂Se₃ by over half."], "structure": {"cell": {"a": 8.319, "c": 7.544}, "sites": [["Ba", "4a", 0, 0, 0], ["Au", "4b", 0, 0, 0.5], ["Te", "8d", 0.3276, 0.25, 0.125]], "relaxed_in": "r²SCAN+rVV10", "starting_structure": "a calculated one from the Alexandria database"}, "values": {"sites": {"Au": {"isomer_shift_mm_per_s": null, "quadrupole_splitting_mm_per_s": 1.49, "Vzz_1e21_V_per_m2": 14.1, "asymmetry": 0, "Vzz_axis": "along c"}}}, "ground_state": {"method": "r²SCAN+rVV10", "program": "dft", "energy_above_hull_meV_per_atom": 103, "magnetic_order": "none"}, "notes_on_the_results": {"notes": ["The parameters are for atoms at rest. Velocities are for the γ ray of 77.3 keV. The splitting has the sign of eQVzz, for the ground level's tabulated quadrupole moment Q of +547 mb (Stone, IAEA, INDC(NDS)-0833, 2021).", "At Au the isomer shift comes out as +0.92 mm/s.", "By Löwdin's projections in the DFT code, Au's d orbitals hold 9.66 electrons, and dxy + dx²−y² − (dxz + dyz)/2 − dz² is −0.15, with z along the axis of Vzz. These counts move charge from anions to cations, so they compare only between sites with like neighbours, and to about 0.03 electron. A positive imbalance makes Vzz more positive, but uneven p orbitals, which aren't counted, often outweigh it.", "The isomer shift is against a source in Pt, from the density at the nucleus by a straight line that is fitted to the measured shifts of 12 sites. It misses those by nearly a fifth of their range, so the shift isn't given as a value."]}, "run_times": {"this_property": ["r²SCAN+rVV10 single point with electric field gradients (8 atoms, 1,536 k-points): 1.8 min on 4 vCPUs (Intel Xeon).", "r²SCAN+rVV10 single point with electric field gradients on a coarser k-mesh as a check (8 atoms, 9×9×9 k-mesh): 49 s on 4 vCPUs (Intel Xeon).", "r²SCAN+rVV10 single point (8 atoms, 7×7×7 k-mesh): 54 s on 4 vCPUs (Intel Xeon).", "Together these used 14 vCPU-minutes."]}}